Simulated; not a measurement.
{"layers_of": "CH", "formula": "CH", "series": "Only the coverage changes.", "face": "TaSi₂(10-12)", "about": "Part of a network of reactions for the thermal atomic layer deposition of TaSi2 on itself. The slab was cut from the crystal at rev-vdW-DF2's lattice (a = 4.800, c = 6.586 Å), and is 7.6 Å thick, with its lowest 52% of atoms held and Si outermost. In rev-vdW-DF2 it had the lowest surface energy of 24 endings of 6 low-index faces that aren't polar, each in its smallest cell, at chemical potentials midway between those of the film's equilibria with its two neighbouring solids. In rev-vdW-DF2's tests of this slab with Cl, CO and an adatom, a finer k-mesh than the energies' moved an energy of adsorption by up to 0.009 eV (0.6%), a wider cell (where the site was the same) by 0.01 eV (0.7%), and more held layers by 0.06 eV (3.8%), where the percentages are of those energies' mean size.", "method": "Plane-wave PAW DFT in our DFT code. rev-vdW-DF2 made the structures and vibrations, from starts that learned potentials proposed, and r²SCAN+rVV10, optB88-vdW and RPBE are single points on those structures. optB88-vdW is close kin to rev-vdW-DF2, so their agreement shows little. RPBE has no dispersion, so it binds large fragments too weakly, to the slab and to each other. A star marks what is adsorbed. Energies are electronic, with no zero-point energy unless they say so. PET-MAD ran with D3 dispersion. The slab is Ta27Si60, with its lowest 45 atoms held, in a cell of 1.53 nm² by 22.5 Å, with a dipole correction. Its k-mesh is 2×2 shifted for structures and 3×3 shifted for energies, which are extrapolated from a Gaussian smearing of 0.2 eV. Each energy had a search for lower electronic states. rev-vdW-DF2's also tested for a magnet, and the other methods have spin only where it found one. Each layer is the lowest that was found with every copy whole and touching the slab, and with no atom of the slab over about 1.8 Å from its site. It has to repeat with the cell, so an order that doesn't fit is missed. Copies may not come within bonding distance, of about 1.25 single bonds, except by metal, Si or B atoms, or as bare P. Nothing here tests a layer against breaking up, or against a compound of the film.", "known_errors": ["Against 9 binding energies of H, O and small molecules on Ru, Rh and Ir, derived from measurements, the mean absolute error was 0.33 eV (29% of the mean size) in rev-vdW-DF2, 0.49 (43%) in r²SCAN+rVV10, 0.33 (29%) in optB88-vdW and 0.29 (25%) in RPBE. In rev-vdW-DF2, all of them were too strong. RPBE's error is mostly that of NH₃ and two alkanes, which it binds too weakly or not at all. In rev-vdW-DF2, 7 differences between them of over 0.2 eV (0.61 on average) were 25% off, and 100% had the right sign. So rev-vdW-DF2 missed our pass mark (0.2 eV and 25%, with differences under 50% off and 85% right in sign). Trends between faces are barely tested. No measured case had a halogen, a precursor or a large ligand, or was on Mo or a compound.", "Against the 7 densest layers seen in vacuum on Ru and Rh, the mean absolute error was 0.10 of a layer (17% of the mean size) in rev-vdW-DF2, 0.14 (23%) in r²SCAN+rVV10, 0.10 (17%) in optB88-vdW and 0.08 (14%) in RPBE. Ours end where one more molecule binds by under 30 kT, partly at assumed temperatures, and Cl's and Br's were 56% and 31% too dense in rev-vdW-DF2, though slow sticking may limit the measured ones. Against 2 measured falls of binding with coverage on Ru, the mean absolute error was 0.18 eV (41% of the mean size) in rev-vdW-DF2, 0.15 (34%) in r²SCAN+rVV10, 0.18 (40%) in optB88-vdW and 0.07 (16%) in RPBE. So rev-vdW-DF2 met our pass mark (20% in the layers, and 0.2 eV and 50% in the falls). No measured case was of a large ligand, or on Mo or a compound.", "For 42 random fragments and faces, a search twice as long from another seed differed by 0.010 eV a copy on average over 216 counts (4% of their mean change with coverage), and 0.24 at worst, where no atom of the slab had moved by over 0.8 Å. Where one had, it was 0.037 eV a copy on average over 69 counts (11% of their mean change with coverage), and 0.23 at worst.", "In 54 random cases with no spin in the narrower cells, VASP's r²SCAN+rVV10 gave the changes in a copy's mean energy with coverage within 0.011 eV of this program's on average (2.4% of their mean size), and 0.05 eV at worst."], "search": "At each count the learned potential PET-MAD began 80 to 96 relaxations, of ordered and random arrangements and of changes to the lowest. Another learned potential also ranked the lowest, with short anneals. DFT relaxed up to 4 of each count, and a lower one may exist.", "reaction": "CH4(g) → CH* + 1.5 H2(g)", "how_to_read": "A further copy's energy is the mean for those added since the row before. Structures have z from the clean slab's highest atom. Distances between copies leave out H. Only the last listed copy vibrates, with everything else still, and it needn't be a typical one.", "clean_face_in_rev-vdW-DF2": {"sides_Å": [[14.3, 0.0], [-4.64, 10.68]], "repeats_of_its_smallest_cell": 3, "work_function_eV": 4.94, "highest_atoms_Å": "Si 5.92 6.02 -2.36; Si 2.70 2.46 -2.36; Si 9.14 9.58 -2.36; Si 8.87 4.92 -1.91; Si 5.65 1.36 -1.91; Si -2.21 8.48 -1.91; Si 10.40 1.93 -1.41; Si 2.54 9.04 -1.41; Si -0.68 5.49 -1.41; Ta 6.73 8.53 -1.60; Ta 3.51 4.97 -1.60; Ta 0.29 1.41 -1.60; Ta 6.55 3.79 -1.23; Ta 3.32 0.23 -1.23; Ta 9.77 7.35 -1.23; Ta 7.91 0.91 -0.78; Ta 0.05 8.03 -0.78; Ta 11.13 4.47 -0.78; Si 12.21 0.26 -0.68; Si 4.35 7.38 -0.68; Si 1.12 3.83 -0.68; Si 7.38 6.23 -0.38; Si 4.16 2.67 -0.38; Si -3.71 9.79 -0.38; Si 4.90 9.77 -0.04; Si 1.68 6.21 -0.05; Si 12.76 2.65 -0.04; Si 8.87 3.31 0.00; Si 1.00 10.43 0.00; Si -2.22 6.87 0.00"}, "layers": [{"copies": 1, "per_nm²": 0.7, "each_further_copy_eV": {"rev-vdW-DF2": 0.72, "r²SCAN+rVV10": 0.77, "optB88-vdW": 0.69, "RPBE": 1.11, "range": "0.42 eV, 51% of their mean size (0.08 eV without RPBE)", "signs": "agree"}, "in_rev-vdW-DF2": {"copies_by_their_bonds": {"C to 2 Si and 1 Ta": 1}, "bonds_to_the_slab_Å": {"C–Si": "1.83 to 1.88", "C–Ta": "2.27"}, "mean_bader_charge_e": -1.72, "work_function_eV": 4.86, "largest_move_of_a_slab_atom_Å": 0.45, "the_last_copy's_wavenumbers_cm-1": "367 550 638 645 854 3038", "structure_Å": "C 0.41 2.73 0.26; H 0.84 2.40 1.22"}}, {"copies": 3, "per_nm²": 2.0, "each_further_copy_eV": {"rev-vdW-DF2": 0.72, "r²SCAN+rVV10": 0.79, "optB88-vdW": 0.69, "RPBE": 1.14, "range": "0.45 eV, 54% of their mean size (0.10 eV without RPBE)", "signs": "agree"}, "mean_of_all_copies_eV": {"rev-vdW-DF2": 0.72, "r²SCAN+rVV10": 0.79, "optB88-vdW": 0.69, "RPBE": 1.13}, "in_rev-vdW-DF2": {"copies_by_their_bonds": {"C to 2 Si and 1 Ta": 2, "C to 1 Si and 2 Ta": 1}, "bonds_to_the_slab_Å": {"C–Si": "1.83 to 1.88", "C–Ta": "2.18 to 2.29"}, "to_the_nearest_other_copy_Å": "4.50 to 4.89", "mean_bader_charge_e": -1.64, "work_function_eV": 4.72, "largest_move_of_a_slab_atom_Å": 0.5, "the_last_copy_is_bonded": "C to 2 Si and 1 Ta", "the_last_copy's_wavenumbers_cm-1": "374 551 635 653 851 3035", "structure_Å": "C 6.92 9.91 0.26; H 7.34 9.60 1.22; C 1.56 0.55 0.13; H 1.55 0.96 1.15; C 3.61 6.31 0.25; H 4.04 6.00 1.21"}}, {"copies": 6, "per_nm²": 3.9, "each_further_copy_eV": {"rev-vdW-DF2": 0.98, "r²SCAN+rVV10": 1.07, "optB88-vdW": 0.96, "RPBE": 1.43, "range": "0.47 eV, 42% of their mean size (0.11 eV without RPBE)", "signs": "agree"}, "mean_of_all_copies_eV": {"rev-vdW-DF2": 0.85, "r²SCAN+rVV10": 0.93, "optB88-vdW": 0.83, "RPBE": 1.28}, "in_rev-vdW-DF2": {"copies_by_their_bonds": {"C to 2 Si and 1 Ta": 3, "C to 1 Si and 2 Ta": 3}, "bonds_to_the_slab_Å": {"C–Si": "1.80 to 1.86", "C–Ta": "2.14 to 2.33"}, "to_the_nearest_other_copy_Å": "2.74 to 4.50", "mean_bader_charge_e": -1.6, "work_function_eV": 4.46, "largest_move_of_a_slab_atom_Å": 0.39, "the_last_copy_is_bonded": "C to 1 Si and 2 Ta", "the_last_copy's_wavenumbers_cm-1": "350 483 640 723 812 3045", "structure_Å": "C 3.65 6.46 0.28; H 4.06 6.23 1.27; C 6.86 10.01 0.30; H 7.27 9.77 1.28; C 4.81 3.96 0.16; H 4.83 4.35 1.18; C 0.47 2.79 0.25; H 0.88 2.51 1.22; C 10.74 6.15 0.60; H 10.32 6.19 1.61; C 8.06 7.55 0.18; H 8.07 7.89 1.22"}}, {"copies": 9, "per_nm²": 5.9, "each_further_copy_eV": {"rev-vdW-DF2": 1.28, "r²SCAN+rVV10": 1.42, "optB88-vdW": 1.28, "RPBE": 1.71, "range": "0.43 eV, 30% of their mean size (0.14 eV without RPBE)", "signs": "agree"}, "mean_of_all_copies_eV": {"rev-vdW-DF2": 0.99, "r²SCAN+rVV10": 1.09, "optB88-vdW": 0.98, "RPBE": 1.43}, "in_rev-vdW-DF2": {"copies_by_their_bonds": {"C to 1 Si and 2 Ta": 6, "C to 2 Si and 1 Ta": 3}, "bonds_to_the_slab_Å": {"C–Si": "1.79 to 1.84", "C–Ta": "2.13 to 2.38"}, "to_the_nearest_other_copy_Å": "2.87 to 3.13", "mean_bader_charge_e": -1.55, "work_function_eV": 4.33, "largest_move_of_a_slab_atom_Å": 0.36, "the_last_copy_is_bonded": "C to 1 Si and 2 Ta", "the_last_copy's_wavenumbers_cm-1": "280 487 640 671 790 3059", "structure_Å": "C 7.55 2.54 0.62; H 7.07 2.63 1.60; C 10.77 6.10 0.62; H 10.30 6.19 1.60; C 4.88 4.12 0.15; H 4.81 4.50 1.18; C 13.15 1.08 0.32; H 13.53 0.69 1.27; C 2.06 4.64 0.32; H 2.45 4.25 1.27; C 8.10 7.68 0.15; H 8.03 8.06 1.18; C 5.28 8.20 0.32; H 5.67 7.81 1.27; C 1.66 0.56 0.15; H 1.59 0.95 1.18; C -0.31 9.66 0.62; H -0.79 9.75 1.60"}}, {"copies": 12, "per_nm²": 7.9, "mean_of_all_copies_eV": {"rev-vdW-DF2": 1.17, "r²SCAN+rVV10": 1.25, "optB88-vdW": 1.14, "RPBE": 1.57}, "in_rev-vdW-DF2": {"copies_by_their_bonds": {"C to 2 Si and 1 Ta": 6, "C to 1 Si and 2 Ta": 6}, "bonds_to_the_slab_Å": {"C–Si": "1.78 to 1.88", "C–Ta": "2.10 to 2.50"}, "to_the_nearest_other_copy_Å": "2.67 to 3.20", "mean_bader_charge_e": -1.59, "work_function_eV": 4.08, "largest_move_of_a_slab_atom_Å": 1.56, "the_last_copy_is_bonded": "C to 1 Si and 2 Ta", "the_last_copy's_wavenumbers_cm-1": "335 451 655 755 805 3059", "structure_Å": "C 0.14 6.67 1.24; H 0.24 7.20 2.20; C 8.07 7.49 0.20; H 8.07 7.87 1.22; C 0.31 2.89 0.33; H 0.78 2.68 1.30; C 6.95 9.91 0.22; H 7.39 9.76 1.22; C 9.09 0.57 1.25; H 8.40 0.48 2.09; C 8.05 2.95 0.34; H 7.49 3.09 1.29; C -0.42 9.66 0.59; H -0.80 9.69 1.61; C 10.98 6.28 0.56; H 10.53 6.18 1.56; C 11.34 3.15 1.16; H 11.48 3.65 2.13; C 1.61 0.42 0.19; H 1.61 0.76 1.22; C 3.43 6.49 0.37; H 3.88 6.23 1.34; C 4.87 4.04 0.19; H 4.83 4.43 1.21"}}, {"copies": 15, "per_nm²": 9.8, "mean_of_all_copies_eV": {"rev-vdW-DF2": 1.29, "r²SCAN+rVV10": 1.38, "optB88-vdW": 1.28, "RPBE": 1.72}, "in_rev-vdW-DF2": {"copies_by_their_bonds": {"C to 2 Si and 1 Ta": 8, "C to 1 Si and 2 Ta": 4, "C to 3 Si and 1 Ta": 3}, "bonds_to_the_slab_Å": {"C–Si": "1.78 to 2.11", "C–Ta": "2.00 to 2.51"}, "to_the_nearest_other_copy_Å": "2.65 to 3.07", "mean_bader_charge_e": -1.66, "work_function_eV": 4.03, "largest_move_of_a_slab_atom_Å": 1.24, "the_last_copy_is_bonded": "C to 1 Si and 2 Ta", "the_last_copy's_wavenumbers_cm-1": "288 490 663 762 829 3041", "structure_Å": "C 1.45 0.11 0.02; H 1.44 0.52 1.04; C 4.10 0.92 0.83; H 3.56 0.85 1.78; C 10.49 4.92 1.43; H 11.03 4.33 2.19; C 3.55 9.45 0.08; H 3.09 9.26 1.05; C 0.56 2.87 0.24; H 0.87 2.51 1.23; C 3.47 6.50 0.30; H 3.95 6.12 1.22; C 6.92 10.00 0.29; H 7.21 9.70 1.30; C 7.25 5.02 0.85; H 6.69 4.97 1.79; C 8.23 2.55 0.39; H 7.80 1.97 1.27; C 4.81 4.07 0.15; H 4.78 4.39 1.19; C 11.40 2.32 0.07; H 10.90 2.12 1.03; C 0.94 8.75 1.26; H 0.32 8.70 2.17; C 0.41 5.98 0.28; H -0.29 5.75 1.11; C -1.89 7.81 1.03; H -1.53 8.04 2.04; C 8.40 7.79 0.16; H 8.23 8.03 1.21"}}, {"copies": 16, "per_nm²": 10.5, "mean_of_all_copies_eV": {"rev-vdW-DF2": 1.32, "r²SCAN+rVV10": 1.41, "optB88-vdW": 1.3, "RPBE": 1.77}, "in_rev-vdW-DF2": {"copies_by_their_bonds": {"C to 2 Si and 1 Ta": 9, "C to 1 Si and 2 Ta": 4, "C to 3 Si and 1 Ta": 3}, "bonds_to_the_slab_Å": {"C–Si": "1.78 to 2.05", "C–Ta": "2.04 to 2.51"}, "to_the_nearest_other_copy_Å": "2.66 to 2.95", "mean_bader_charge_e": -1.69, "work_function_eV": 4.08, "largest_move_of_a_slab_atom_Å": 1.16, "the_last_copy_is_bonded": "C to 3 Si and 1 Ta", "the_last_copy's_wavenumbers_cm-1": "428 477 655 807 881 2899", "structure_Å": "C 4.99 3.98 0.00; H 4.98 4.31 1.05; C -0.12 2.66 0.45; H 0.53 2.48 1.32; C 8.71 1.59 1.20; H 8.03 1.55 2.06; C 3.53 9.56 0.16; H 2.83 9.27 0.96; C 10.78 7.88 1.06; H 10.08 7.95 1.90; C 7.50 4.51 0.85; H 6.92 4.41 1.77; C -0.84 6.29 0.14; H -0.34 5.63 0.86; C 3.92 6.55 0.16; H 4.34 6.19 1.11; C 11.32 2.17 0.04; H 10.60 1.95 0.85; C 6.63 10.01 0.29; H 7.08 9.61 1.20; C 11.50 4.67 1.46; H 10.68 4.42 2.15; C 8.06 7.66 0.10; H 8.12 7.99 1.14; C 1.46 0.36 0.14; H 1.45 0.72 1.17; C 3.87 1.47 0.87; H 3.40 1.13 1.80; C 0.12 9.68 0.41; H -0.37 9.43 1.38; C 2.19 4.43 0.24; H 2.28 4.38 1.34"}}], "denser_layers": "With 17 copies PET-MAD's relaxations left no such layer: two copies came within bonding distance (32 starts). DFT didn't try that count. So the last row is where the search ended, and a real layer may saturate before or after it.", "whether_the_methods_agree_on_further_copies": {"margin_eV": 0.05, "on_each_member's_sign": {"agree": 4, "disagree": 0}, "on_each_pair's_order": {"agree": 5, "disagree": 0, "too_close_to_tell": 1}}, "doubts": ["Some of these results are doubtful; see the notes after them."], "notes_on_the_results": {"doubts": ["With 12, 15, 16 in the cell, atoms of the slab move by up to 1.6 Å, which the listed structures don't show. So those energies include a lifting of atoms or a rebuilding of the face, which wasn't searched for itself. They can lie several eV a cell above the lowest, so no further copy's energy is listed between such a row and the next."]}, "run_times": ["a search for a fragment's layers with the learned potential PET-MAD (123 atoms): 2,055 s on 16 vCPUs (AMD EPYC).", "anneals by molecular dynamics, and relaxations with a learned potential, and not DFT, 7 runs (89 to 119 atoms): 95 to 112 s each on one shared H100.", "relaxations with a learned potential, and not DFT, 7 runs (89 to 119 atoms): 1 to 2 s each on one shared H100.", "rev-vdW-DF2 relaxation of a slab in our DFT code, 30 runs (87 to 119 atoms): 36 to 214 s each on 16 vCPUs (AMD EPYC).", "rev-vdW-DF2 single point on a slab in our DFT code, with a search for lower electronic states, 9 runs (87 to 119 atoms): 24 to 459 s each on 16 vCPUs (AMD EPYC).", "r²SCAN+rVV10 single point on a slab in our DFT code, with a search for lower electronic states, 8 runs (87 to 119 atoms): 109 to 289 s each on 16 vCPUs (AMD EPYC).", "optB88-vdW single point on a slab in our DFT code, with a search for lower electronic states, 8 runs (87 to 119 atoms): 45 to 112 s each on 16 vCPUs (AMD EPYC, Intel Xeon).", "RPBE single point on a slab in our DFT code, with a search for lower electronic states, 8 runs (87 to 119 atoms): 39 to 90 s each on 16 vCPUs (AMD EPYC).", "rev-vdW-DF2 force constants of an adsorbate by finite differences in our DFT code, 7 runs (89 to 119 atoms): 272 to 444 s each on 16 vCPUs (AMD EPYC)."]}